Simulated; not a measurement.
{"formula": "MgPdPt2B", "space_group": "P4/mmm", "property": "optical response and colour of a metal", "method": {"name": "r²SCAN", "program": "dft", "known_error": "In our tests on 21 metals, its reflectance near 633 nm missed the measured one by 4 percentage points in the median, but by 19 to 28 in copper, TiN and AuAl₂, and in an earlier test by 38 in VN."}, "notes": ["The spectrum is that of independent particles, without local fields or spin–orbit coupling. The free electrons' damping isn't calculated, but taken as 0.1 eV. The transitions between bands are smeared by 0.1 eV, and their lifetimes, which would smooth peaks and dips, are left out.", "A reflectance is a flat surface's at normal incidence, and the colour is that of its mirror reflection in daylight. They and ε are means over polarisations. The film is free-standing and has that mean ε, and the sunlight is AM1.5G. The sphere is far smaller than the wavelength, and a value for a range is a mean over photon energy.", "The lowest plasmon is taken as the first energy at which ε₁ rises through zero with an ε₂ under 2, or under 5 if that zero is sharp. The strongest peak of energy loss can lie far higher. Over 8 eV ε₁ often grazes zero, so the plasmon can be many eV wide, and another zero could have counted. Its energy hasn't been tested against measurement."], "values": {"unscreened_plasma_energy_of_free_electrons_eV": 4.33, "least_unscreened_plasma_energy_over_polarisations_eV": 4.2, "polarisation_of_plasmon_and_onset": "none, as they are those of the mean ε", "lowest_plasmon_eV": 15.14, "interband_onset_eV": null, "reflectance_percent": {"450 nm": 55, "550 nm": 60, "633 nm": 57, "650 nm": 56}, "permittivity_at_633_nm": {"ε1": 2.2, "ε2": 27}, "interband_ε2": {"0.5 eV": 36, "0.75 eV": 21, "1 eV": 16, "1.25 eV": 17, "1.5 eV": 23, "2 eV": 27, "3 eV": 8.6, "5 eV": 5.8}, "colour_CIELAB": {"L*": 82, "a*": -4, "b*": 5, "C*": 6}, "sunlight_absorbed_by_an_opaque_piece_percent": 44, "daylight_through_a_10_nm_film_percent": 20, "width_of_hyperbolic_range_eV": 0.0, "absorption_of_a_small_sphere_in_water_um2_per_um3": {"400 to 700 nm": 19, "700 to 1350 nm": 5.9}, "mean_interband_ε2_from_800_to_2500_nm": 21}, "structure": {"cell": {"a": 4.132, "c": 4.257}, "sites": [["Mg", "1a", 0, 0, 0], ["Pd", "1c", 0.5, 0.5, 0], ["Pt", "2e", 0, 0.5, 0.5], ["B", "1d", 0.5, 0.5, 0.5]], "relaxed_in": "r²SCAN", "starting_structure": "a calculated one from the Alexandria database"}, "ground_state": {"method": "r²SCAN", "program": "dft", "energy_above_hull_meV_per_atom": 99, "magnetic_order": "none"}, "notes_on_the_results": {"notes": ["The free electrons' plasma energy is 4.33 eV (4.2 across c and 4.6 along c). The mean ε₁ first rises through zero at 1.07 eV, but with an ε₂ of 17 that is too damped to count as a plasmon. The lowest zero that is sharp, or has little loss, is the plasmon at 15.14 eV.", "Up to 8 eV, the mean ε₂ of the transitions between bands has a local peak of 27 at 2.0 eV. It is already over 1 at 0.3 eV, the lowest energy that is looked at, so no onset is given. A clear window, in which it stays under 1 just above the plasmon, is looked for only where the plasmon lies under 5 eV.", "At 633 nm, depending on the polarisation, it reflects 58% across c and 56% along c, a contrast of 2 points.", "The absorption of a small sphere of it in water has no strong, clear peak between 0.5 and 5 eV, but rises to 64 μm² per μm³ by 5 eV. The sphere's plasmon needs ε₁ near −3.5 and a small ε₂.", "From 4.97 eV to 5.30 eV, ε₁ is negative for one polarisation and positive for another, and that is the widest of several such stretches. But to count as hyperbolic it has to be larger in size than ε₂ in both, and no such range is 0.05 eV wide. Within that stretch it comes nearest at 5.16 eV, where ε is −0.50 + 5.5i across c and 1.2 + 4.7i along c."]}, "run_times": {"this_property": ["r²SCAN single point with independent-particle optics (5 atoms, 810 k-points, 405-point k-mesh for the optics, 73 bands, k·p interpolation between the k-points): 41 s on 4 vCPUs (AMD EPYC)."]}}